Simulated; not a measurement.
{"formula": "Fe2Si2O7", "space_group": "P2_1/c", "property": "orbital make-up of the electronic states", "method": {"name": "r²SCAN+U (U = 2.5 eV on Fe), with Löwdin's projections of the states", "program": "our DFT code", "known_error": "In our tests on eleven compounds of Cr to Ni, VASP's U, which acts on other orbitals than our DFT code's, gave the d states 1 to 9 points more of the valence edge, in one made the lowest empty state another band's, and moved the d states' centre up by up to 0.4 eV and the anion's p down by up to 0.6 in the five where those were compared, while another choice of orbitals often changes a share by 10 to 60% of itself."}, "notes": ["Our DFT code projects the states on free atoms' orbitals, made orthogonal by Löwdin's method, and our own script averages over energy, so counts and shares are approximate.", "A shell's centre is the mean energy of the middle 80% of its filled states, over all its element's atoms, and its marks are the means around their 10% and 90% points. Its count includes its share of the bonds, so a formally empty shell has one too.", "What a shell has below the lowest energy that is counted, as in the 2s bands of N, O and F, is left out, so its count can be short.", "Energies are from the valence-band top, and states are counted down to −12 eV. A shell may have gaps between its marks, so its centre is a mean and needn't be a level. Weight in a distant band can pull a mark far out, and the centre too.", "The U lowers the filled states of the shell that it acts on and raises the empty ones, so these figures depend on its size.", "The shares of the highest filled and the lowest empty state are means over any states that are degenerate with them. Those within 0.3 eV can differ, since a flatter band nearby can outweigh that state.", "The rest of the states lies in shells that aren't named, such as most elements' outer s, or in no orbital, as between the atoms. Most metals' empty p shells aren't projected on, so their neighbours' counts and shares take in part of that weight.", "The remaining notes are on the crystal's structure and ground state.", "In our tests on oxides, the gap in r²SCAN with a U missed measured ones by 0.5 eV on average, and was about as often too wide as too narrow.", "r²SCAN+U can choose the wrong magnetic order, or give one to a crystal that really has none."], "structure": {"cell": {"a": 5.191, "b": 12.852, "c": 10.658, "beta": 110.75}, "sites": [["Fe", "4e", 0.0795, 0.0526, 0.3896], ["Fe", "4e", 0.4076, 0.0038, 0.1721], ["Si", "4e", 0.1583, 0.6319, 0.4008], ["Si", "4e", 0.3471, 0.639, 0.9357], ["O", "4e", 0.1473, 0.5767, 0.0004], ["O", "4e", 0.1604, 0.1118, 0.1228], ["O", "4e", 0.2103, 0.7475, 0.8714], ["O", "4e", 0.2241, 0.5637, 0.2812], ["O", "4e", 0.3237, 0.5504, 0.8198], ["O", "4e", 0.3464, 0.1515, 0.4584], ["O", "4e", 0.369, 0.5958, 0.5441]], "relaxed_in": "r²SCAN+U (U = 2.5 eV on Fe)", "starting_structure": "a calculated one from the Open Quantum Materials Database"}, "values": {"filled_shells": {"Fe 3d": {"electrons_per_atom": 5.7, "centre_eV": -5.17, "lower_mark_eV": -6.8, "upper_mark_eV": -1.3}, "Si 3p": {"electrons_per_atom": 0.9, "centre_eV": -4.12, "lower_mark_eV": -6.7, "upper_mark_eV": -1.6}, "O 2p": {"electrons_per_atom": 5.2, "centre_eV": -2.6, "lower_mark_eV": -6.1, "upper_mark_eV": -0.5}}, "shares_within_0.3_eV_of_the_valence_band_top_percent": {"O 2p": 87, "Fe 3d": 11, "Si 3p": 1, "the rest": 2}, "shares_within_0.3_eV_of_the_conduction_band_bottom_percent": {"Fe 3d": 88, "O 2p": 9, "Si 3p": 1, "the rest": 2}, "shares_of_the_highest_filled_state_percent": {"O 2p": 87, "Fe 3d": 10, "Si 3p": 1, "the rest": 2}, "shares_of_the_lowest_empty_state_percent": {"Fe 3d": 93, "O 2p": 5, "Si 3p": 1, "the rest": 2}}, "ground_state": {"method": "r²SCAN+U", "program": "our DFT code", "energy_above_hull_meV_per_atom": 124, "magnetic_order": "antiferromagnetic"}, "run_times": {"this_property": ["Our DFT code, r²SCAN+U single point with density of states (44 atoms, 45 k-points, 330-point k-mesh for the density of states, spin-polarised): 13 min on 16 vCPUs (Intel Xeon)."]}}